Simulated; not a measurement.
{"formula": "Sr2InGaN", "space_group": "P2_1/m", "property": "plasma frequency and Fermi velocity", "method": {"name": "r²SCAN+rVV10", "program": "The DFT code and BoltzTraP2 26.3.1", "known_error": "In our tests on 28 metals, its plasma frequencies missed the measured ones by 13% in the median and were mostly too high, most of all in the magnets Fe and FeSn, at 1.7 and 2.6 times the measured."}, "notes": ["BoltzTraP2 interpolated the bands from 4406 irreducible k-points. The sums over the Fermi surface are at 300 K, without spin–orbit coupling. The plasma frequency is Drude's, unscreened. All electrons are taken to have one mean free path λ, which isn't calculated. Correlations that make electrons heavier are left out."], "structure": {"cell": {"a": 7.357, "b": 3.993, "c": 9.223, "beta": 109.07}, "sites": [["Sr", "2e", 0.1911, 0.25, 0.4678], ["Sr", "2e", 0.188, 0.25, 0.8676], ["In", "2e", 0.6929, 0.25, 0.8015], ["Ga", "2e", 0.5595, 0.25, 0.2657], ["N", "2e", 0.8295, 0.25, 0.3355]], "relaxed_in": "r²SCAN+rVV10", "starting_structure": "a calculated one from the Alexandria database"}, "values": {"plasma_frequency_eV": 3.36, "rms_fermi_velocity_1e5_m_per_s": 5.58, "resistivity_times_mean_free_path_1e-16_ohm_m2": 27.7, "lowest_plasma_frequency_eV": 0.78, "highest_plasma_frequency_eV": 5.39, "resistivity_times_mean_free_path_along_best_axis_1e-16_ohm_m2": 12.0, "resistivity_times_mean_free_path_along_worst_axis_1e-16_ohm_m2": 312}, "ground_state": {"method": "r²SCAN+rVV10", "program": "dft", "energy_above_hull_meV_per_atom": 54, "magnetic_order": "none"}, "notes_on_the_results": {"notes": ["The plasma frequency is 5.39 eV along b, 2.04 along c and 0.78 normal to the bc plane, with a root mean square of 3.36. On their own k-mesh, these sums have 0.36 states per eV and atom at the Fermi level.", "The resistivity times λ is 12.0 × 10⁻¹⁶ Ω m² along b, 46.1 along c and 312 normal to the bc plane, with a harmonic mean of 27.7."]}, "run_times": {"this_property": ["r²SCAN+rVV10 single point with band energies, 10 runs (10 atoms, 168 k-points): from 14 s (bands at 88 k-points) to 64 s (bands at 2,203 k-points) on 16 vCPUs (AMD EPYC), summing to 4.6 min.", "BoltzTraP2, band interpolation and Boltzmann transport, 4 runs (10 atoms): from 3 s (4 bands, 88 irreducible k-points) to 13 s (5 bands, 1,629 irreducible k-points) on 4 vCPUs (AMD EPYC), summing to 23 s.", "BoltzTraP2, band interpolation and Boltzmann transport (10 atoms, 5 bands, 4,406 irreducible k-points): 48 s on 32 vCPUs (AMD EPYC).", "Together these used 1.7 vCPU-hours."]}}